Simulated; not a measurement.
{"formula": "La3Ni8Al", "space_group": "R3m", "property": "electric field gradients and quadrupole couplings", "method": {"name": "r²SCAN", "program": "our DFT code", "known_error": "In our tests on 74 crystals, 83 quadrupole couplings of various elements lay typically 10% from the measured ones, and within 25% four times in five, though small ones can be far off."}, "notes": ["The gradients are for atoms at rest. Vzz is the tensor's principal value of largest size. A coupling is the size of eQVzz/h, for the isotope's tabulated quadrupole moment Q (Stone, IAEA, INDC(NDS)-0833, 2021). A site's number counts its element's sites in the structure's order.", "The gradient at Ni1, Ni2, Ni3 and Ni4 is less sure than the known error says. In our repeats of gradients over 0.3 × 10²¹ V/m² that passed our other checks, our DFT code's and VASP's sizes differed by over a quarter at 17 of 48 sites of Ni and 12 of 44 of Ir, against 4% of all others."], "caution": "Some of these results are doubtful; see the notes after them.", "values": {"sites": {"La1": {"Vzz_1e21_V_per_m2": 14.6, "asymmetry": 0.0, "isotope": "139La", "quadrupole_coupling_size_MHz": 72.9, "highest_NQR_line_MHz": 15.6}, "La2": {"Vzz_1e21_V_per_m2": -0.76, "asymmetry": 0.0, "isotope": "139La", "quadrupole_coupling_size_MHz": 3.77, "highest_NQR_line_MHz": 0.809}, "La3": {"Vzz_1e21_V_per_m2": -10.6, "asymmetry": 0.0, "isotope": "139La", "quadrupole_coupling_size_MHz": 52.7, "highest_NQR_line_MHz": 11.3}, "Ni1": {"Vzz_1e21_V_per_m2": -2.73, "asymmetry": 0.0, "isotope": "61Ni", "quadrupole_coupling_size_MHz": 10.7, "highest_NQR_line_MHz": 5.35}, "Ni2": {"Vzz_1e21_V_per_m2": -5.36, "asymmetry": 0.0, "isotope": "61Ni", "quadrupole_coupling_size_MHz": 21.0, "highest_NQR_line_MHz": 10.5}, "Ni3": {"Vzz_1e21_V_per_m2": -4.47, "asymmetry": 0.39, "isotope": "61Ni", "quadrupole_coupling_size_MHz": 17.5, "highest_NQR_line_MHz": 8.98}, "Ni4": {"Vzz_1e21_V_per_m2": 4.41, "asymmetry": 0.99, "isotope": "61Ni", "quadrupole_coupling_size_MHz": 17.3, "highest_NQR_line_MHz": 9.97}, "Al": {"Vzz_1e21_V_per_m2": -0.67, "asymmetry": 0.0, "Vzz_axis": "along c", "isotope": "27Al", "quadrupole_coupling_size_MHz": 2.36, "highest_NQR_line_MHz": 0.707}}}, "structure": {"cell": {"a": 5.053, "c": 24.89}, "sites": [["La", "3a", 0, 0, 0], ["La", "3a", 0, 0, 0.1271], ["La", "3a", 0, 0, 0.5118], ["Ni", "3a", 0, 0, 0.3149], ["Ni", "3a", 0, 0, 0.8158], ["Ni", "9b", 0.167, 0.833, 0.903], ["Ni", "9b", 0.1695, 0.8305, 0.3955], ["Al", "3a", 0, 0, 0.6357]], "relaxed_in": "r²SCAN", "starting_structure": "a calculated one from the Alexandria database"}, "ground_state": {"method": "r²SCAN", "program": "our DFT code", "energy_above_hull_meV_per_atom": 79, "magnetic_order": "none"}, "notes_on_the_results": {"notes": ["By Löwdin's projections, Al's p orbital along the axis of Vzz holds 0.78 electrons, and the two across it 0.75 each on average. These counts move charge from anions to cations, so they compare only between sites with like neighbours, and to about 0.03 electron. In our tests an imbalance of under 0.2 electron followed the gradient poorly.", "At La1, La2, La3, Ni1, Ni2, Ni3 and Ni4, a coarser mesh of k-points may change the gradient by up to a quarter, or by 0.04 × 10²¹ V/m² where it is small.", "Where the asymmetry is near 1, Vzz's sign and axis say little."]}, "run_times": {"this_property": ["Our DFT code, r²SCAN single point with electric field gradients (12 atoms, 1,323 k-points): 47 s on 16 vCPUs (Intel Xeon).", "Our DFT code, r²SCAN single point with electric field gradients (12 atoms, 500 k-points): 73 s on 4 vCPUs (Intel Xeon).", "Our DFT code, r²SCAN single point (12 atoms, 500 k-points): 84 s on 4 vCPUs (Intel Xeon).", "Together these used 23 vCPU-minutes."]}}